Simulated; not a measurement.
{"formula": "Rh2Pt", "space_group": "P-3m1", "property": "relaxed structure and formation energy", "method": {"name": "r²SCAN", "program": "dft", "known_error": "On alloys and other crystals with few anions or none in our tests, it missed measured formation enthalpies by 0.05 eV per atom and volumes by 1.5% on average. Its competing phases and elements may have used any of our builds. Put on one zero, their energies agreed within 0.13 meV per atom in nine of ten, but about one magnetic run in fifty ended in another state."}, "notes": ["A learned potential took the relaxation's first steps, and DFT finished it. No distortion of lower symmetry was looked for, except any that an order of spins or orbitals brings, so the crystal may be unstable against one.", "The values with spin–orbit coupling rest on a further run, with no atom moved. All the others leave it out.", "The hull is built from a list of measured and predicted phases of these elements, in the same method. Most of those were relaxed by a learned potential and then loosely by DFT, which in a few left the potential's cell as it was.", "In our tests the cohesive energies of 22 transition metals missed by 0.4 eV per atom on average, and a compound carries its elements' errors in proportion.", "The states at the Fermi level are averaged over about 0.1 eV.", "The formation energy is relative to fcc Rh and fcc Pt."], "caution": "Some of these results are doubtful; see the notes after them.", "structure": {"cell": {"a": 2.722, "c": 6.666}, "sites": [["Rh", "2d", "1/3", "2/3", 0.3404], ["Pt", "1a", 0, 0, 0]], "relaxed_in": "r²SCAN", "before_relaxation": {"source": "a calculated one from the Alexandria database", "space_group": "P-3m1", "cell": {"a": 2.744, "c": 6.751}, "sites": [["Rh", "2d", "1/3", "2/3", 0.3396], ["Pt", "1a", 0, 0, 0]]}}, "values": {"formation_energy_eV_per_atom": -0.007, "energy_above_hull_meV_per_atom": 18, "cohesive_energy_eV_per_atom": 5.53, "band_gap_eV": 0.0, "states_at_fermi_level_per_eV_per_atom": 1.5, "unenhanced_sommerfeld_coefficient_mJ_per_K2_per_mol_of_atoms": 3.54, "density_g_per_cm3": 15.56, "volume_Å3_per_atom": 14.26, "magnetic_order": "none", "list_of_orders": [{"order": "parallel spins (0.2 μB on Rh)", "energy_meV_per_magnetic_atom": -1.1}, {"order": "spins opposed in all of the Rh–Rh pairs at 4.80 Å (0.2 μB on Rh)", "energy_meV_per_magnetic_atom": -0.5}, {"order": "no moments", "energy_meV_per_magnetic_atom": 0}], "formation_energy_with_spin_orbit_eV_per_atom": -0.009, "band_gap_with_spin_orbit_eV": 0.0, "states_at_fermi_level_with_spin_orbit_per_eV_per_atom": 1.44, "dimensions_of_bonding": 3, "is_polar": false, "nearest_neighbours_Å": {"Rh–Rh": 2.65, "Pt–Pt": 2.72}, "neighbours": {"Rh": "9 Rh (3 at 2.65 and 6 at 2.72 Å) and 3 Pt at 2.76 Å [cuboctahedron]", "Pt": "6 Pt at 2.72 Å and 6 Rh at 2.76 Å [cuboctahedron]"}, "lowest_mixture_of_other_formulas": [{"formula": "Rh3Pt", "space_group": "I4/mmm", "share_of_atoms": 0.667, "formation_energy_eV_per_atom": -0.023, "structure_is_from": "the Materials Project"}, {"formula": "RhPt", "space_group": "I4_1/amd", "share_of_atoms": 0.333, "formation_energy_eV_per_atom": -0.029, "structure_is_from": "Alexandria"}], "energy_above_that_mixture_meV_per_atom": 18}, "notes_on_the_results": {"notes": ["Another structure of this formula, one from OQMD in space group Pnma, lies 14 meV per atom below the crystal. That structure has a formation energy of −0.022 eV per atom and 14.2 Å³ per atom, and is listed with 12 atoms in its primitive cell. On its own mesh of k-points, that structure's gap is zero in r²SCAN.", "This is the lowest state found from 11 collinear starts. The list's distances and energies, per Rh, are from rougher runs with fewer k-points, on the structure relaxed from parallel spins. With the two compared states relaxed and with the full k-points, the lowest of them loses its moments."]}, "run_times": {"relaxation_and_ground_state": ["The learned potential PET-MAD, first guess at the structure, which DFT may not use (3 atoms): 9 s on 4 vCPUs (Intel Xeon).", "r²SCAN single point, 20 runs: from 8 s (3 atoms, 243 k-points, spin-polarised) to 53 s (6 atoms, 576 k-points, spin-polarised, light settings) on 4 vCPUs (Intel Xeon), summing to 7.2 min.", "r²SCAN single point, 2 runs (6 atoms, 2,304 k-points, spin-polarised): 46 to 49 s each on 16 vCPUs (Intel Xeon).", "r²SCAN relaxation, 2 runs (3 atoms, 1,125 k-points, spin-polarised, 4 steps): 14 to 29 s each on 4 vCPUs (Intel Xeon).", "r²SCAN relaxation, 6 runs: from 10 s (3 atoms, 4,608 k-points, 5 steps) to 28 s (3 atoms, 4,608 k-points, spin-polarised, 5 steps) on 16 vCPUs (Intel Xeon), summing to 2.0 min.", "r²SCAN single point with band energies (3 atoms, 1,125 k-points, bands at 449 k-points): 17 s on 4 vCPUs (Intel Xeon).", "r²SCAN single point with density of states (3 atoms, 3,087 k-points): 22 s on 4 vCPUs (Intel Xeon).", "r²SCAN+SOC single point with density of states (3 atoms, 3,087 k-points): 21 s on 16 vCPUs (Intel Xeon).", "Together these used 99 vCPU-minutes."]}}